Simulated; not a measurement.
{"film": "TiN", "face": "TiN(100)", "precursor": "Ti(C6H6)2", "co_reactants": ["NH3"], "abbreviations": {"C6H6": "benzene, C6H6"}, "about": "A calculated cycle of thermal atomic layer deposition (ALD), in growth on one face of the film itself, so it says nothing of nucleation on another material. Its values are calculated, and use a measurement only where they say so. The precursor and the process may never have been tried, and volatility wasn't calculated. * marks an adsorbed species, (g) a gas and (s) a solid. Formulas show which atoms are joined, and no multiple bonds.", "caveat": "In rev-vdW-DF2's tests of this slab with Cl, CO and an adatom, a finer k-mesh than the energies' moved an energy of adsorption by up to 0.03 eV (1.4%), a wider cell (where the site was the same) by 0.010 eV (0.5%), and more held layers by 0.12 eV (6.2%), where the percentages are of those energies' mean size. Its low work function can bring the program's warning of density in the vacuum, but 7.5 Å more vacuum moved the energies of NH₃, NH₂ and Br by under 0.001 eV (0.1% of their binding). Vibrations are taken on a rigid slab, so by the reduced mass the stretch of a bond to one of its N, other than H's, can be a quarter or more too low.", "series": ["Thermal ALD on TiN(100) with NH3, in which the metal's precursor changes", "Thermal ALD on TiN(100) from Ti(C6H6)2, in which the co-reactant changes", "Thermal ALD from Ti(C6H6)2 and NH3, in which the film or its face changes"], "conditions": "Ti(C6H6)2 at 10 Pa for 2 s, then NH3 at 100 Pa for 10 s, each followed by 5 s in vacuum.", "method": {"slab": "The slab was cut from the crystal at rev-vdW-DF2's lattice (a = 4.230 Å), and is 6.4 Å thick, with its lowest 50% of atoms held and N and Ti outermost. In rev-vdW-DF2 it had the lowest surface energy of 6 endings with the film's own formula, of 6 low-index faces that aren't polar, each in its smallest cell.", "dft": "Plane-wave PAW DFT in our DFT code. Each adsorbed fragment and each step was calculated alone on a slab about 11 to 14 Å wide. Learned potentials proposed poses and paths, and rev-vdW-DF2 gave the structures and the adsorbates' harmonic vibrations. r²SCAN+rVV10, optB88-vdW and RPBE are single points on those. optB88-vdW is close kin to rev-vdW-DF2, so their agreement shows little. RPBE has no dispersion, and can leave a molecule unbound on those structures, which acts as a false barrier to its landing, so its kinetics means little for bulky precursors.", "network": "The steps were listed by rule: the loss of each ligand, the scissions of small fragments, chosen transfers of H and of ligands, and the ways to volatile products. A step outside that list may be faster. A metal complex or silane that any of our cycles doses is taken only in the pose in which it lands, even where a step makes it on the face. Some have a form that is lower by 0.2 to about 2 eV, so such a step can be far too slow. A larger ligand breaks down only by the one or two routes that a rough search with the learned potential PET-MAD found easiest, and takes H in one order. That choice matters: for one Ru precursor, adding other cycles' carbon fragments cut the growth 7 to 600 times, and the precursor's own deposition thousands of times. On a nitride the metal can also take one NH3, or a fragment of it, which may have fewer H as ligands leave. It keeps that while its other ligands leave in one assumed order. The metal and its N then join a nitride as at a kink, bare or with one adsorbed O, or in the further run with one halogen, and nitrides can grow in every run. No N bridges two adsorbed metal atoms, and the slab's own N can be bonded to, but leaves only by way of the solid. An amine or a hydrazine gives the metal N only by breaking on the face. For crowding, species with only N, H and the metal count as a co-reactant's, whichever reactant brought their N.", "rates": "Harmonic transition-state theory, on the adsorbates' own modes less a saddle's lowest, with those under 50 cm⁻¹ raised to that, and ideal gases with their full entropy. There's no tunnelling, and equivalent paths count once. Diffusion and a molecule's landing in its adsorbed state are assumed to have no barrier. An atom joins or leaves a solid, with no barrier, as a bare adatom. On a flat face a lone one usually lies well above the solid, so the last ligand may leave more easily at a real step or island. A metal atom can also do so with one of the face's O, as at a kink, and in a further run with one halogen. Either can give etching, which may or may not be real. Where DFT's layers of a compound film's own elements, or of Al or Zn, gather into islands, atoms also pass straight between those and the solids, which can speed etching as well as growth, though a step's values are a lone adatom's. Other atoms first have to leave theirs.", "simulation": "Our own mean-field rate equations, with 15 sites a nm² and nothing fitted to measurements, ran from the clean face for up to 100 cycles. Residues can go on building up for thousands, so even a growth that isn't marked as still changing may later fall, or stop. By-products never return, one with a metal, Si or B but no C or H leaves no faster than its vapour pressure in that functional allows (where it isn't also a reactant, and the calculated solids and 100 Pa of O2 can make it up; RPBE's is often many powers of ten above the others', and can give false etching), and the face keeps its structure. In a cycle, residues stay on top and block the face, and a solid that their chemical potentials favour is only noted. The precursor was also run by itself, on the steps that all its cycles on this face share, and once more with its metal's carbides, nitrides, oxides and phosphides free to grow and one atomic layer of the film within reach. Any carbon of its own can also become graphite, with no barrier, in a third such run, and in no other. In those three its own O, and its N except on a nitride, are crowded as its other fragments are. No other solid has a surface of its own, so the model can miss the growth of an oxide that ends a real window. The cycles ended sooner only where they repeated exactly, or were very slow to integrate. Any others are marked as still changing if their deposit varied by over 5% plus 0.005 atoms a nm² in the last 30, unless they swing. A swing's mean can depend on the time steps. The metal and each calculated compound of the film's two elements can grow, with no barrier to nucleation or to mixing, though a bare metal atom reaches a compound only through its pure solid, and one atomic layer of the earlier film can react in each cycle, or in the whole of a reactant's run by itself. Many windows rest on that depth. Bare foreign adatoms that are under 1e-20 a site name no solid, unless the face also holds islands of them, or bare carbon chains.", "crowding": "A fragment's binding weakens as in DFT's layers of it, or of one with the same two or more atoms other than H, and steeply beyond the densest, which a small cell can make too sharp for a large ligand. Any other, and NH3, is raised by the layer's spreading pressure times its van der Waals footprint, and if it's volatile by at most its binding. Any attraction in DFT's layers is left out, unless single atoms gather into islands. A gas with a calculated vapour pressure counts as volatile above 1e-4 Pa, a sharp switch that can itself start or stop the growth. Only this cycle's own layers lend their curves, so another cycle on this face may crowd the same fragment differently. A molecule that may lie on top of the layer takes almost no room, so one that evaporates slowly can pile up past a layer. A metal complex's saddle is raised as its reactants are, and any other by the mean of its two sides. There are no hydrogen bonds between unlike species, so NH3 and H2O are hindered too much. In 5678 of our rev-vdW-DF2 calculations of a fragment or a saddle in a layer of another, made after this rule was chosen, the mean rise was 0.52 eV, and 0.80 eV by this rule, whose mean error was 0.50 eV (77% of the rises' mean size). 40% of those layers were of O, CO, Cl or F, and 75% on pure metals. A full layer can jam, since a step's products need their whole size in it, which can give a false lack of growth. Growth can be very sensitive to those sizes: making one residue 7% smaller cut one cycle's a hundredfold, and giving fragments that differ only in H their own sizes, in place of one, moved some onsets by over 200 K, in several functionals alike. The model also assumes that H crowds only H, that bare metal atoms crowd only each other, that a co-reactant's own O, N, halogen, Si, B, Al or Zn species crowd only each other (but for O beside a halide or oxide precursor), and that all the rest crowd each other. In DFT's layers those groups do crowd each other. The assumption stands in for a real layer's defects and for reactions on top of it, so the groups' amounts can add up to more than a real face holds. One further run has a single group. Where a layer was calculated in two cells, and its lone fragment binds more strongly in the wider one than in the narrower, that gain is left out, as is any smaller repulsion."}, "checks_against_measurements": ["This model missed our pass mark against published processes (70% of each outcome right, and temperatures within 50 K, better than guessing their median and 75% in order). So did an earlier version, whose cases guided its changes. It ran at its own doses, on flat faces, and is fitted to no case, but wasn't built blind to any. Growth counted, self-limited or not, at any temperature that the paper tried, unless one foreign solid stayed favoured. The figures are rev-vdW-DF2's. Its new cases are too few for a pass. Of 6 processes that grew the metal, it grew it in 3, but all of those are just old cases with one more dose. In 6 that grew an oxide or a nitride, it grew no metal, but nothing else either. For 7 precursors, its temperatures of decomposition were a mean 219 K from the published ones (42% of the absolute temperature; +162 K with its sign), or 120 K (23%; +40 K) if their carbon can become graphite, against 85 K for guessing their median. Many of the published ones are only upper bounds, and one is disputed. On the old cases, which are no test of the changes, it grew the metal in 19 of the 24 that did (RPBE in 4, and rev-vdW-DF2 in 2 if every adsorbate crowds every other), and wrongly in 3 of the 11 that didn't. It was off by 78 K (16%; +58 K) in 18 lowest reported temperatures of growth, against 47 K for guessing, and by 267 K (50%; +255 K) in 8 of decomposition, or 126 K (24%; +37 K) with graphite, against 86 K. Temperatures outside 50 to 650 °C count as those ends, and without graphite 9 of the 15 precursors didn't decompose below 650 °C. Most of the processes that grew the metal burn the ligands of Ru, Rh or Ir, and none confirms the model's growth from a chloride, or of a silicide or an aluminide.", "The model also missed our pass mark on published processes for Co, Cu, Ni, Pt, W and four nitrides, with no silicide or aluminide among them. They were listed beforehand, but the model was then changed after runs on closely related cycles, and a few weren't calculated. In rev-vdW-DF2 it grew the metal in 13 of 15 that did (7 if every adsorbate crowds every other, and 4 in RPBE), though two of those were only a Cu precursor's own decomposition. The count stayed at 13 until more of nitrogen's steps were added, which made it 14, but that came after these results had been seen, so the gain is no test. It grew the metal in just 2 of 12 more that had been set aside as poorer tests. It grew a conducting nitride in 2 of 10 that did, and only from 450 °C. Of 28 that gave an oxide, another nitride or nothing, it wrongly grew the conductor in 11 (4 with that crowding), and nothing in 14. With O₂ or O₃ as the only co-reactant, all 12 processes of Co, Cu, Ni and W really gave oxides, but it gave the metal in 7. It was off by a mean 122 K (23% of the absolute temperature; +89 K with its sign) in 11 lowest reported temperatures of growth, most of all on the nitrides, against 79 K for guessing their median. In 11 temperatures of decomposition, many only bounds and none on Cu or Ni, it was off by 264 K (51%; +264 K), or 135 K (26%; +84 K) with graphite, against 66 K. Those figures count as 650 °C the 2 that didn't grow below that, and the 7 that didn't decompose (1 with graphite).", "Against the tabulated enthalpies of 26 whole reactions of 12 precursors (halides, carbonyls and RuO₄), for each molecule of precursor, the mean absolute error was 1.57 eV (47% of the mean size) in rev-vdW-DF2, 1.59 (47%) in r²SCAN+rVV10, 1.94 (57%) in optB88-vdW and 1.76 (52%) in RPBE. Every one was too far uphill in every method, so the methods' spread doesn't show this error. VASP repeated three of them in all but RPBE, and was a further 0.05 to 0.36 eV uphill (2% to 13% of the error). In rev-vdW-DF2, 93 differences between them of over 0.3 eV (5.1 on average) were 15% off, and 95% had the right sign. So rev-vdW-DF2 missed our pass mark (0.5 eV and 15%). For 3 that burn two precursors' ligands, the mean absolute error was 5.53 eV (8.9% of the mean size) in rev-vdW-DF2, 4.46 (7.1%) in r²SCAN+rVV10, 5.67 (9.1%) in optB88-vdW and 4.88 (7.8%) in RPBE. So rev-vdW-DF2 missed our pass mark (the same).", "Against 15 barriers of small molecules on Ru, Rh, Ir and NiAl, derived from measurements (three are those of functionals that match molecular beams, one of them RPBE), the mean absolute error was 0.41 eV (46% of the mean size) in rev-vdW-DF2, 0.50 (55%) in r²SCAN+rVV10, 0.35 (39%) in optB88-vdW and 0.16 (18%) in RPBE. On average rev-vdW-DF2 put the 7 from the gas 0.56 eV (77%) too low, the 5 splittings on the surface 0.29 eV (31%) too low and the 3 recombinations 0.28 eV (22%) too high. In rev-vdW-DF2, 29 differences between them of over 0.2 eV (0.87 on average) were 58% off, and 86% had the right sign. So rev-vdW-DF2 missed our pass mark (0.2 eV and 25%, with differences under 50% off and 85% right in sign). RPBE met it. Trends between faces are barely tested. No measured case had a halogen, a precursor or a large ligand, or was on Mo or a silicide.", "Against 9 binding energies of H, O and small molecules on Ru, Rh and Ir, derived from measurements, the mean absolute error was 0.33 eV (29% of the mean size) in rev-vdW-DF2, 0.49 (43%) in r²SCAN+rVV10, 0.33 (29%) in optB88-vdW and 0.29 (25%) in RPBE. In rev-vdW-DF2, all of them were too strong. RPBE's error is mostly that of NH₃ and two alkanes, which it binds too weakly or not at all. In rev-vdW-DF2, 7 differences between them of over 0.2 eV (0.61 on average) were 25% off, and 100% had the right sign. So rev-vdW-DF2 missed our pass mark (0.2 eV and 25%, with differences under 50% off and 85% right in sign). Trends between faces are barely tested. No measured case had a halogen, a precursor or a large ligand, or was on Mo or a compound."], "this_network": {"fragments": 66, "steps": {"with a saddle": 92, "with no saddle on their lowest proposed path": 1, "with an estimated top": 3}, "layers": 13}, "how_steps_are_given": "Each functional's list is the reaction energy and the barrier (electronic, in eV), and log10 of the rate constant per second at 200, 300 and 400 °C. All are for the bare face, and count from reactants that lie apart, so crowding changes them. A rate is the constant times each reactant's coverage, and a landing's is for one site at its dose's pressure. The bonds and the prefactor are rev-vdW-DF2's, and the prefactor goes with the electronic barrier at 300 °C. The lists of fastest steps rank only scissions, chosen transfers and desorption, and not additions or most other reverse steps, which may be faster.", "cycle": {"simulation": "rev-vdW-DF2's at 375 °C", "outcome": "self-limited growth", "its last cycle's balance for each Ti atom, to two figures, without traces but with side reactions, which an endless supply of gas can make huge": "Ti(C6H6)2(g) + 1.1 NH3(g) → TiN(s) + 2 C6H6(g) + 1.6 H2(g)", "route": "One closed route along that cycle's net flows, for one unit of TiN. Others run beside it, so its net reaction needn't be the balance.", "net": {"reaction": "Ti(C6H6)2(g) + NH3(g) → TiN(s) + 2 C6H6(g) + 3/2 H2(g)", "electronic energy, and free energy at 200, 300 and 400 °C with each gas at 1 bar, in eV": {"rev-vdW-DF2": [-2.86, -3.92, -4.08, -4.24], "r²SCAN+rVV10": [-2.85, -3.91, -4.07, -4.23], "optB88-vdW": [-3.05, -4.11, -4.27, -4.43], "RPBE": [-2.68, -3.74, -3.9, -4.06]}, "agreement": "The functionals agree on the sign at 300 °C, where they differ by up to 0.37 eV, or 9% of its mean size."}, "doses": [{"dose": "Ti(C6H6)2", "sum": "Ti(C6H6)2(g) → Ti(cyclo[CCHCHCHCHCH])(C6H6)* + 1/2 H2(g)", "steps": [{"step": "Ti(C6H6)2(g) → Ti(C6H6)2*", "rev-vdW-DF2": [-0.93, 0.0, 3.8, 3.7, 3.7], "r²SCAN+rVV10": [-1.15, 0.0, 3.8, 3.7, 3.7], "optB88-vdW": [-1.09, 0.0, 3.8, 3.7, 3.7], "RPBE": [0.44, 0.44, -5.4, -4.4, -3.6]}, {"step": "Ti(C6H6)2* → Ti(cyclo[CCHCHCHCHCH])(C6H6)* + H*", "rev-vdW-DF2": [0.05, 1.03, 2.9, 4.6, 5.8], "r²SCAN+rVV10": [-0.14, 0.95, 3.7, 5.3, 6.4], "optB88-vdW": [-0.15, 0.99, 3.4, 5.0, 6.1], "RPBE": [0.66, 1.0, 3.2, 4.8, 6.0], "bonds_at_the_saddle": "C–H 1.52 Å", "log10_prefactor": 13.6}, {"step": "2 H* → H2*", "times": "1/2", "rev-vdW-DF2": [-0.61, 0.27, 9.3, 9.9, 10.3], "r²SCAN+rVV10": [-0.36, 0.49, 7.0, 8.0, 8.7], "optB88-vdW": [-0.51, 0.43, 7.6, 8.5, 9.1], "RPBE": [-0.54, 0.39, 8.1, 8.9, 9.4], "bonds_at_the_saddle": "H–H 1.19 Å", "log10_prefactor": 12.3}, {"step": "H2* → H2(g)", "times": "1/2", "rev-vdW-DF2": [0.12, 0.12, 13.0, 13.1, 13.1], "r²SCAN+rVV10": [0.17, 0.17, 12.6, 12.7, 12.8], "optB88-vdW": [0.13, 0.13, 13.0, 13.1, 13.1], "RPBE": [-0.07, 0.0, 13.0, 13.1, 13.1], "log10_prefactor": 14.1}]}, {"dose": "NH3", "sum": "Ti(cyclo[CCHCHCHCHCH])(C6H6)* + NH3(g) → TiN(s) + 2 C6H6(g) + H2(g)", "steps": [{"step": "Ti(cyclo[CCHCHCHCHCH])(C6H6)* → Ti(C6H6)* + cyclo[CCHCHCHCHCH]*", "rev-vdW-DF2": [1.29, 1.35, -1.4, 1.1, 2.9], "r²SCAN+rVV10": [1.3, 1.32, -1.1, 1.4, 3.1], "optB88-vdW": [1.27, 1.31, -1.0, 1.5, 3.2], "RPBE": [0.44, 0.74, 5.1, 6.5, 7.5], "bonds_at_the_saddle": "Ti–C 4.32 Å", "log10_prefactor": 13.0}, {"step": "NH3(g) → NH3*", "rev-vdW-DF2": [-0.86, 0.0, 5.3, 5.2, 5.2], "r²SCAN+rVV10": [-0.93, 0.0, 5.3, 5.2, 5.2], "optB88-vdW": [-0.89, 0.0, 5.3, 5.2, 5.2], "RPBE": [-0.37, 0.0, 5.3, 5.2, 5.2]}, {"step": "NH3* → NH2* + H*", "rev-vdW-DF2": [0.78, 1.06, 2.4, 4.1, 5.2], "r²SCAN+rVV10": [0.55, 1.03, 2.7, 4.3, 5.4], "optB88-vdW": [0.64, 1.08, 2.1, 3.8, 5.0], "RPBE": [0.67, 1.1, 1.9, 3.7, 4.9], "bonds_at_the_saddle": "N–H 1.51 Å", "log10_prefactor": 13.3}, {"step": "Ti(C6H6)* + NH2* → Ti(C6H6)(NH2)*", "rev-vdW-DF2": [-1.41, 0.1, 10.8, 10.9, 11.1], "r²SCAN+rVV10": [-1.43, 0.05, 11.4, 11.4, 11.5], "optB88-vdW": [-1.36, 0.13, 10.4, 10.7, 10.9], "RPBE": [-1.07, 0.31, 8.6, 9.1, 9.5], "bonds_at_the_saddle": "Ti–N 3.37 Å", "log10_prefactor": 11.9}, {"step": "Ti(C6H6)(NH2)* → Ti(NH2)* + C6H6*", "rev-vdW-DF2": [1.73, 1.83, -5.8, -2.3, 0.1], "r²SCAN+rVV10": [1.72, 1.8, -5.5, -2.1, 0.3], "optB88-vdW": [1.59, 1.68, -4.2, -1.0, 1.2], "RPBE": [1.61, 1.77, -5.1, -1.8, 0.6], "bonds_at_the_saddle": "Ti–C 3.14 Å", "log10_prefactor": 13.7}, {"step": "Ti(NH2)* → Ti(NH)* + H*", "rev-vdW-DF2": [0.52, 0.82, 5.5, 6.8, 7.7], "r²SCAN+rVV10": [0.59, 0.92, 4.4, 5.9, 6.9], "optB88-vdW": [0.45, 0.86, 5.1, 6.4, 7.4], "RPBE": [0.52, 0.87, 5.0, 6.4, 7.3], "bonds_at_the_saddle": "N–H 1.41 Å", "log10_prefactor": 14.0}, {"step": "Ti(NH)* → TiN* + H*", "rev-vdW-DF2": [0.61, 0.74, 5.1, 6.3, 7.1], "r²SCAN+rVV10": [0.46, 0.75, 5.0, 6.2, 7.1], "optB88-vdW": [0.5, 0.77, 4.9, 6.1, 7.0], "RPBE": [0.54, 0.77, 4.8, 6.0, 6.9], "bonds_at_the_saddle": "N–H 1.45 Å", "log10_prefactor": 12.8}, {"step": "cyclo[CCHCHCHCHCH]* + H* → C6H6*", "rev-vdW-DF2": [-1.14, 0.39, 8.0, 8.8, 9.3], "r²SCAN+rVV10": [-0.93, 0.63, 5.4, 6.7, 7.5], "optB88-vdW": [-1.07, 0.56, 6.2, 7.3, 8.1], "RPBE": [-0.77, 0.53, 6.5, 7.5, 8.3], "bonds_at_the_saddle": "C–H 1.54 Å", "log10_prefactor": 12.2}, {"step": "C6H6* → C6H6(g)", "times": "2", "rev-vdW-DF2": [0.64, 0.64, 9.1, 10.1, 10.8], "r²SCAN+rVV10": [0.78, 0.78, 7.6, 8.9, 9.7], "optB88-vdW": [0.77, 0.77, 7.7, 8.9, 9.8], "RPBE": [-0.36, 0.0, 13.0, 13.1, 13.1], "log10_prefactor": 15.7}, {"step": "TiN* → TiN(s), as at a kink, with no saddle by assumption", "reaction_energy_eV": {"rev-vdW-DF2": -4.02, "r²SCAN+rVV10": -4.18, "optB88-vdW": -3.94, "RPBE": -3.71}}, {"step": "2 H* → H2*", "values": "as above"}, {"step": "H2* → H2(g)", "values": "as above"}]}]}, "competing_reactions": {"fastest_steps_of_each_reactant_and_ligand": {"Ti(C6H6)2*": [{"step": "Ti(C6H6)2* → Ti(C6H6)2(g)", "rev-vdW-DF2": [0.93, 0.93, 7.5, 9.1, 10.2], "r²SCAN+rVV10": [1.15, 1.15, 5.2, 7.2, 8.6], "optB88-vdW": [1.09, 1.09, 5.9, 7.7, 9.0], "RPBE": [-0.44, 0.0, 13.0, 13.1, 13.1], "log10_prefactor": 17.3}, {"step": "Ti(C6H6)2* → Ti(cyclo[CCHCHCHCHCH])(C6H6)* + H*", "values": "as above"}, {"step": "Ti(C6H6)2* → Ti(C6H6)* + C6H6*", "note": "Its top isn't a converged saddle, but is held where a learned potential's was.", "rev-vdW-DF2": [0.2, -7.4, -3.7, -1.1], "r²SCAN+rVV10": [0.23, 1.98, -7.0, -3.3, -0.7], "optB88-vdW": [0.05, 1.89, -6.1, -2.6, -0.1], "RPBE": [0.34, 1.82, -5.3, -2.0, 0.4], "log10_prefactor": 14.1}], "NH3*": [{"step": "NH3* + NH* → 2 NH2*", "rev-vdW-DF2": [-0.42, 0.0, 13.0, 13.1, 13.1], "r²SCAN+rVV10": [-0.51, 0.0, 13.0, 13.1, 13.1], "optB88-vdW": [-0.43, 0.0, 13.0, 13.1, 13.1], "RPBE": [-0.42, 0.04, 12.9, 12.7, 12.5], "bonds_at_the_saddle": "N–H 1.29 Å, N–H 1.34 Å", "log10_prefactor": 13.1}, {"step": "NH3* + N* → NH2* + NH*", "rev-vdW-DF2": [-0.68, 0.15, 11.6, 11.6, 11.6], "r²SCAN+rVV10": [-0.97, 0.11, 12.0, 12.0, 11.9], "optB88-vdW": [-0.91, 0.16, 11.4, 11.5, 11.5], "RPBE": [-1.06, 0.24, 10.6, 10.8, 11.0], "bonds_at_the_saddle": "N–H 1.23 Å, N–H 1.40 Å", "log10_prefactor": 12.9}, {"step": "NH3* → NH3(g)", "rev-vdW-DF2": [0.86, 0.86, 7.0, 8.4, 9.3], "r²SCAN+rVV10": [0.93, 0.93, 6.2, 7.7, 8.8], "optB88-vdW": [0.89, 0.89, 6.7, 8.1, 9.1], "RPBE": [0.37, 0.37, 12.2, 12.7, 13.0], "log10_prefactor": 15.9}, {"step": "NH3* → NH2* + H*", "values": "as above"}], "C6H6*": [{"step": "C6H6* → C6H6(g)", "values": "as above"}, {"step": "C6H6* → cyclo[CCHCHCHCHCH]* + H*", "rev-vdW-DF2": [1.14, 1.53, -2.5, 0.1, 1.9], "r²SCAN+rVV10": [0.93, 1.57, -2.9, -0.2, 1.7], "optB88-vdW": [1.07, 1.63, -3.5, -0.8, 1.2], "RPBE": [0.77, 1.31, -0.1, 2.1, 3.6], "bonds_at_the_saddle": "C–H 1.54 Å", "log10_prefactor": 13.6}]}, "the_precursor_alone": {"about": "One dose and purge of the precursor on the clean face at 400 °C, in rev-vdW-DF2's simulation.", "gases_given_off_less_taken_up_per_nm2": {"Ti(C6H6)2(g)": -0.64, "H2(g)": 0.31, "C6H6(g)": 0.04}, "left_on_each_nm2": {"Ti(cyclo[CCHCHCHCHCH])(C6H6)*": 0.62}, "one_of_its_routes": "Ti(C6H6)2(g) → Ti(cyclo[CCHCHCHCHCH])(C6H6)* + 1/2 H2(g)", "steps": [{"step": "Ti(C6H6)2(g) → Ti(C6H6)2*", "values": "as above"}, {"step": "Ti(C6H6)2* → Ti(cyclo[CCHCHCHCHCH])(C6H6)* + H*", "values": "as above"}, {"step": "2 H* → H2*", "times": "1/2", "values": "as above"}, {"step": "H2* → H2(g)", "times": "1/2", "values": "as above"}]}, "by_thermodynamics": {"about": "Each reactant's most favourable overall reaction by itself or with the film, whatever its rate, among the calculated solids and this network's gases, by rev-vdW-DF2's free energy at 300 °C.", "Ti(C6H6)2": {"reaction": "Ti(C6H6)2(g) → TiC(s) + 8 C(s) + 3 CH4(g)", "electronic energy, and free energy at 200, 300 and 400 °C with each gas at 1 bar, in eV": {"rev-vdW-DF2": [-5.61, -6.75, -6.97, -7.17], "r²SCAN+rVV10": [-5.92, -7.07, -7.28, -7.48], "optB88-vdW": [-5.72, -6.87, -7.08, -7.28], "RPBE": [-4.52, -5.66, -5.88, -6.07]}, "agreement": "The functionals agree on the sign at 300 °C, where they differ by up to 1.40 eV, or 21% of its mean size."}, "NH3": {"reaction": "NH3(g) → 3/2 H2(g) + 1/2 N2(g)", "electronic energy, and free energy at 200, 300 and 400 °C with each gas at 1 bar, in eV": {"rev-vdW-DF2": [0.84, -0.01, -0.12, -0.24], "r²SCAN+rVV10": [0.99, 0.14, 0.03, -0.09], "optB88-vdW": [0.77, -0.08, -0.19, -0.31], "RPBE": [0.8, -0.05, -0.16, -0.28]}, "agreement": "The functionals disagree on the sign at 300 °C, where they differ by up to 0.22 eV, or 176% of its mean size."}}, "decomposition_in_the_gas": {"method": "Single points in Gaussian bases in our DFT code, on PBE0-D3(BJ) structures, for the single steps that a search with the learned potential OrbMol-v2 found likeliest. Saddles have transition-state theory's rates, and bonds that break without one a ceiling, from rejoining at every collision. The rates are for 10 Pa of the vapour in 100 Pa of N2, and are forward ones alone, so less is lost where the products rejoin. Surfaces, chains and routes of several steps aren't counted, and can be far faster. Against 5 measured rates of silanes' and aluminium alkyls' eliminations at high pressure, the rates were off by a mean factor of 18.1 in ωB97M-V, 19.8 in PBE0-D3(BJ) and 86.0 in r²SCAN-D4. As free-energy barriers, in ωB97M-V, 8 differences between them of over 0.2 eV (0.68 on average) were 29% off, and 100% had the right sign. So ωB97M-V missed our pass mark (tenfold, with differences under 50% off and 85% right in sign). No transition metal's rate was checked, nor the slowing at low pressure. These rates aren't in the simulation.", "Ti(C6H6)2": {"fastest_at_400_°C": "Ti(C6H6)2 → Ti(C6H6) + C6H6", "doubts": ["Some of these results are doubtful; see the notes after them."], "log10 of a ceiling on the calculated channels' forward rate per second at 200, 300 and 400 °C": {"ωB97M-V": [-10.7, -5.3, -1.5], "PBE0-D3(BJ)": [-13.1, -7.3, -3.2], "r²SCAN-D4": [-14.2, -8.2, -4.0], "ωB97M(2)": [-18.5, -11.7, -7.0], "CCSD(T)": [-18.9, -12.1, -7.3]}, "notes_on_the_results": {"doubts": ["The fastest channel, Ti(C6H6)2 → Ti(C6H6) + C6H6, needs a change of spin, so its real rate may be lower by many powers of ten.", "ωB97M-V's energy of Ti(C6H6)2 → Ti(C6H6) + C6H6 is 75 kJ/mol below CCSD(T)'s 360 (both electronic), so the main value is unsure.", "The energy of Ti(C6H6)2 → Ti(C6H6) + C6H6 by ωB97M(2) lies 39 kJ/mol outside the other functionals' 286 to 318 (all electronic). Either side may be wrong."]}}, "NH3": {"fastest_at_400_°C": "NH3 → NH2 + H", "log10 of a ceiling on the calculated channels' forward rate per second at 200, 300 and 400 °C": {"ωB97M-V": [-38.2, -29.6, -23.6], "PBE0-D3(BJ)": [-36.8, -28.6, -22.7], "r²SCAN-D4": [-36.3, -28.1, -22.3], "ωB97M(2)": [-38.4, -29.8, -23.8], "CCSD(T)": [-37.9, -29.4, -23.5]}}}}, "simulated_growth": {"about": "Simulated every 25 °C. Growth is the metal's atoms a nm² in the last cycle, and counts from 0.15. It's unlimited, as in chemical vapour deposition, if it's over 30 or if a dose of the precursor by itself still deposits over a quarter as much after 200 to 1,900 s of it, on the shared steps, which lack any traps or routes that this cycle's add. That deposit may then still be changing, by tenfold or more. What one reactant deposits otherwise is named at about that share, and etching is a net loss of the metal. Such rates assume an endless supply of gas. Self-limited growth needn't be saturated, since the cycle may clear the residues that stop a reactant by itself. A window is where growth is self-limited, the metal's share of the deposit is within 9 at.% of the film's, the precursor doesn't go on depositing with its residues, and no foreign solid is named. One is named only if it's favoured at the end of every dose (in unlimited growth, of the precursor's), among the elements and the incomplete set of compounds, nearly all binary, that were calculated. The face also has to hold over one atom a nm² of each of its foreign elements, even if only in whole ligands, so a solid may be favoured within a window too. Of several, the one that gains most for each of its atoms is named, though another may be more stable. Wherever growth passed those tests as self-limited, up to five cycles were also run with the precursor's dose 100 times as long, and likewise with that of any co-reactant with Al or Zn. The precursor's part of a deposit is its metal, and that co-reactant's is all the rest. Unless that part was then under 4.5 atoms a nm², or under 7.5 times the usual growth, whole runs followed with the dose 10 and 100 times as long, and one that swings gives its mean. A rise from one length to the next is steep if each usual dose's length adds over 0.15 atoms a nm², and over a quarter of the usual growth. Growth doesn't count as self-limited where that part passes 45 atoms a nm² (80 for the precursor on a metal, with a co-reactant of Si or B, or with one of Al or Zn where the precursor alone deposits under 0.15) with or after a steep rise, even if it then levels off. Where the hundredfold dose gave under 45, but over 13.5 and over 22.5 times the usual growth, a dose 1,000 times as long was run too, which counts only if its own rise is steep. All those runs start from the clean face, which a longer dose can poison sooner, so a rise can be missed. The amounts are given up to 400 °C, and not for the further runs. All four functionals put every checked deposition from a halide, a carbonyl or RuO4 too far uphill, by about half of its enthalpy's mean size, so a lack of growth, or etching, may be false even where they agree.", "doubt": "On a nitride the model has only some of the states through which a real cycle may run, and the metal has to lose its halogens and organic ligands before it joins the film. That can decide the outcome, so a lack of growth may be false. Any metal from the precursor by itself grows at this compound face's rates, though it would soon cover the face, so such growth may be false. The precursor's carbon has no sink in the model's main runs, so any that stays shuts the face, and limits the growth by assumption. A lack of deposition by the precursor alone, or a window's upper end, is therefore no sign that it's stable. In the other limit, if its carbon can also become graphite with no barrier, which may be too easy, the precursor alone first goes on depositing at 475 °C in rev-vdW-DF2. Only bare C atoms and chains become graphite, so any other fragments can jam the face, and delay that by over 100 K. ", "rev-vdW-DF2": {"outcomes": {"50 to 300 °C": "no growth of TiN", "325 to 450 °C": "self-limited growth", "475 to 600 °C": "unlimited growth, with solid TiC favoured", "625 °C": "unlimited growth", "650 °C": "unlimited growth; the precursor by itself deposits more if its residues can form TiC"}, "°C": [100, 150, 200, 250, 300, 350, 400], "Ti in a cycle": [0, 0, 0, 0.0072, 0.14, 0.56, 0.64], "N in a cycle": [0, 0, 0, 0.0072, 0.14, 0.56, 0.64], "Ti from the precursor alone, with no sink for its carbon": [0, 0, 0, 0, 0, 0, 0.025], "Ti from the precursor alone, if its residues can form solids, and its carbon graphite, with no barrier": [0, 0, 0, 0, 0, 0, 0.025], "C left in broken ligands by its first dose": [3.9, 4.5, 4.6, 4.7, 4.6, 4.3, 3.8], "at_300_°C_where_the_cycles_give_no_growth": {"left_on_each_nm2": {"Ti(C6H6)(NH2)*": 1.4}, "most_limiting_step": "Ti(C6H6)(NH2)* → Ti(NH2)* + C6H6*, in the dose and purge of NH3. Its barrier on the bare face is 1.83 eV. Made ten times faster both ways, it raises the growth a few cycles later from 0.14 to 0.5, the most of 15 tried that pile up no residue. Over the last 20 of 200 more cycles the mean growth is 0.5 with that haste, and 0.14 without."}}, "r²SCAN+rVV10": {"outcomes": {"50 to 275 °C": "no growth of TiN", "300 to 500 °C": "self-limited growth", "525 to 600 °C": "unlimited growth, with solid TiC favoured", "625 to 650 °C": "unlimited growth, with solid TiC favoured; the precursor by itself deposits more if its residues can form TiC"}, "°C": [100, 150, 200, 250, 300, 350, 400], "Ti in a cycle": [0, 0, 0, 0.013, 0.37, 1.3, 1.2], "N in a cycle": [0, 0, 0, 0.013, 0.37, 1.3, 1.2], "Ti from the precursor alone, with no sink for its carbon": [0, 0, 0, 0, 0, 0, 0], "Ti from the precursor alone, if its residues can form solids, and its carbon graphite, with no barrier": [0, 0, 0, 0, 0, 0, 0], "C left in broken ligands by its first dose": [9.6, 9.6, 9.6, 9.6, 9.6, 9.6, 8.4], "at_275_°C_where_the_cycles_give_no_growth": {"left_on_each_nm2": {"Ti(C6H6)(NH2)*": 2.4, "NH*": 1.4}, "most_limiting_step": "Ti(C6H6)(NH2)* → Ti(NH2)* + C6H6*, in the dose and purge of NH3. Its barrier on the bare face is 1.80 eV. Made ten times faster both ways, it raises the growth a few cycles later from 0.084 to 0.59, the most of 16 tried that pile up no residue. Over the last 20 of 200 more cycles the mean growth is 0.59 with that haste, and 0.084 without."}}, "optB88-vdW": {"°C": [100, 150, 200, 250, 300, 350, 400], "Ti in a cycle": [0, 0, 0, 0.17, 1.2, 1.5, 1.3], "N in a cycle": [0, 0, 0, 0.17, 1.2, 1.5, 1.3], "Ti from the precursor alone, with no sink for its carbon": [0, 0, 0, 0, 0, 0, 0], "Ti from the precursor alone, if its residues can form solids, and its carbon graphite, with no barrier": [0, 0, 0, 0, 0, 0, 0], "C left in broken ligands by its first dose": [9.6, 9.6, 9.6, 9.6, 9.6, 9.1, 8.0], "at_225_°C_where_the_cycles_give_no_growth": {"left_on_each_nm2": {"Ti(C6H6)(NH2)*": 2.5, "NH*": 0.91}, "most_limiting_step": "Ti(C6H6)(NH2)* → Ti(NH2)* + C6H6*, in the dose and purge of NH3. Its barrier on the bare face is 1.68 eV. Made ten times faster both ways, it raises the growth a few cycles later from 0.028 to 0.24, the most of 14 tried that pile up no residue. Over the last 20 of 200 more cycles the mean growth is 0.24 with that haste, and 0.028 without."}}, "RPBE": {"outcomes": {"50 to 650 °C": "no growth of TiN"}, "°C": [100, 150, 200, 250, 300, 350, 400], "Ti in a cycle": [0, 0, 0, 0, 0, 0, 0], "N in a cycle": [0, 0, 0, 0, 0, 0, 0], "Ti from the precursor alone, with no sink for its carbon": [0, 0, 0, 0, 0, 0, 0], "Ti from the precursor alone, if its residues can form solids, and its carbon graphite, with no barrier": [0, 0, 0, 0, 0, 0, 0], "C left in broken ligands by its first dose": [0, 0, 0, 0, 0, 0, 0], "at_400_°C_where_the_cycles_give_no_growth": {"left_on_each_nm2": {}}}, "rev-vdW-DF2, if every adsorbate crowds every other": {"50 to 300 °C": "no growth of TiN", "325 to 450 °C": "self-limited growth", "475 to 575 °C": "unlimited growth, with solid TiC favoured", "600 to 650 °C": "unlimited growth"}}, "one_simulated_cycle": {"about": "Cycle 3 of rev-vdW-DF2's simulation at 375 °C, on each nm². Only the largest amounts are given.", "doses": [{"dose": "Ti(C6H6)2", "gases_given_off_less_taken_up": {"Ti(C6H6)2(g)": -0.68, "H2(g)": 0.34, "C6H6(g)": 0.018}, "left_after_its_purge": {"Ti(cyclo[CCHCHCHCHCH])(C6H6)*": 0.67}, "change_in_solids": {}}, {"dose": "NH3", "gases_given_off_less_taken_up": {"C6H6(g)": 1.3, "H2(g)": 0.73, "NH3(g)": -0.71, "N2(g)": 0.021, "Ti(C6H6)2(g)": 0.0069}, "left_after_its_purge": {}, "change_in_solids": {"TiN(s)": 0.67}}]}, "simulated_window_up_to_400_°C": {"rev-vdW-DF2": "325 to 400 °C", "r²SCAN+rVV10": "300 to 400 °C", "optB88-vdW": "250 to 400 °C", "RPBE": "none", "agreement": "The functionals disagree on whether there is one.", "rev-vdW-DF2, if every adsorbate crowds every other": "325 to 400 °C", "what the precursor's own deposition leaves of each window if its carbon can also become graphite with no barrier": {"rev-vdW-DF2": "325 to 400 °C", "r²SCAN+rVV10": "300 to 400 °C", "optB88-vdW": "250 to 400 °C"}, "caveat": "Within rev-vdW-DF2's window, a long dose of the precursor by itself favours solid TiC. It might go on decomposing on that solid, which the model can't show, so a real window may end far lower."}}